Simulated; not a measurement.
{"formula": "MnSnO4", "space_group": "I4_1md", "property": "Bader charges", "method": {"name": "r²SCAN+U (U = 1.7 eV on Mn), with Bader's analysis of the density", "program": "our DFT code", "known_error": "In our tests on over 100 crystals, our DFT code's and VASP's mean charges of an element differed by 0.01 e in the median, and by about 0.3 e at most, in perchlorates, where our DFT code's match a calculation with all the electrons."}, "notes": ["Sites are numbered by element in the order of the structure's list, and are given only where an element's atoms differ by 0.05 e or more.", "A Bader charge is not an oxidation state: in a salt it's usually smaller, and in an alloy it also counts how the atoms share the space.", "Our own script averages the atoms' charges, and gives any maximum of the density on a bond between two like atoms of a non-metal or metalloid to those atoms.", "The values leave out spin–orbit coupling.", "The remaining notes are on the crystal's structure and ground state.", "In our tests on oxides, the gap in r²SCAN with a U missed measured ones by 0.5 eV on average, and was about as often too wide as too narrow.", "r²SCAN+U can choose the wrong magnetic order, or give one to a crystal that really has none."], "values": {"mean_charges_e": {"Mn": 2.06, "Sn": 2.63, "O": -1.17}, "charges_of_unlike_sites_e": {"O1": -1.14, "O2": -1.21}, "mean_basin_volumes_Å3": {"Mn": 6.9, "Sn": 9.6, "O": 11.9}}, "structure": {"cell": {"a": 6.478, "c": 6.119}, "sites": [["Mn", "4a", 0, 0, 0], ["Sn", "4a", 0, 0, 0.4963], ["O", "8b", 0, 0.303, 0.0107], ["O", "8b", 0, 0.3102, 0.4804]], "relaxed_in": "r²SCAN+U (U = 1.7 eV on Mn)", "starting_structure": "a calculated one from the Alexandria database"}, "ground_state": {"method": "r²SCAN+U", "program": "our DFT code", "energy_above_hull_meV_per_atom": 65, "magnetic_order": "antiferromagnetic"}, "notes_on_the_results": {"notes": ["The remaining notes are on the crystal's structure and ground state.", "The crystal lies 65 meV per atom above another structure of this formula, one from our own calculations in space group Pbcn."]}, "run_times": {"this_property": ["Our DFT code, r²SCAN+U single point with Bader charges (24 atoms, 180 k-points, spin-polarised): 68 s on 16 vCPUs (AMD EPYC)."]}}